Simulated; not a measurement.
{"formula": "TiIr0.75Zn2.25", "space_group": "Pm-3m", "property": "random alloy", "of": {"alloy": "Ti(Ir1-xZnx)3", "x": 0.75}, "method": {"name": "r²SCAN on a special quasirandom cell of 64 atoms, at 0 K and without the entropy of mixing", "program": "The DFT code, and icet 4.0 for the arrangement", "known_error": "We have no test on such alloys, and in our tests on eight alloys of two metals, the mixing energy missed the measured or fitted one by 17 meV per atom on average, and by 48 in Cu–Au."}, "notes": ["Those differ slightly, which adds to the error of any difference between the runs, and can by itself fail a check.", "In our tests on metals, r²SCAN made strong magnets' moments 14% too large on average, and gave moments to many that have no magnetic order, which can also shift a mixing energy.", "The distances are means over each shared site's 12 nearest atoms.", "The formation energy is relative to ω-Ti (lower in r²SCAN than its usual form), fcc Ir and hcp Zn.", "Our list of phases has no other structure of this formula, so none was compared."], "structure": {"cell": {"a": 3.868}, "sites": [["Ti", "1a", 0, 0, 0], [{"Ir": 0.25, "Zn": 0.75}, "3c", 0, 0.5, 0.5]], "relaxed_in": "r²SCAN", "starting_structure": "one between the relaxed TiIr3 and TiZn3, both begun in the structure of TiIr3, which is a measured one from the Crystallography Open Database"}, "values": {"mixing_energy_meV_per_atom": 6.2, "interaction_parameter_eV_per_shared_site": 0.044, "formation_energy_eV_per_atom": -0.358, "net_spin_moment_μB_per_atom": null, "mean_sizes_of_spin_moments_in_atomic_spheres_μB": {"Ti": 0.24}, "density_g_per_cm3": 9.73, "volume_Å3_per_atom": 14.47, "volume_above_vegards_law_percent": -0.2, "mean_nearest_neighbour_distances_Å": {"Ti–Ir": 2.68, "Ti–Zn": 2.76, "Ir–Ir": 2.82, "Ir–Zn": 2.72, "Zn–Zn": 2.74}}, "ground_state": {"method": "r²SCAN", "program": "dft", "energy_above_hull_meV_per_atom": 104}, "notes_on_the_results": {"notes": ["Among measured and predicted phases the hull is of TiIrZn (P-3m1), TiZn2 (P6_3/mmc) and Ir3Zn22 (C2/m), and lies 98 meV per atom below the end members in this structure, from which the mixing energy is taken.", "The mixing energy takes the end members on the cell's own k-points, and would be 5.4 meV per atom with them on their usual meshes. In our tests on small cells of metals, the k-points left errors of up to 4 meV per atom in the mixing energy.", "The cell's spins were started in the antiferromagnetic order that was found for TiZn3. No other start was tried, so a lower state may exist, and a real alloy's spins may be disordered. The mixing energy is taken from each end member's own lowest state, which for TiIr3 has no moments.", "The structure is the supercell's average, in TiIr3's symmetry, and the atoms lie up to 0.32 Å from its sites. A learned potential took the relaxation's first steps, and DFT finished it.", "The cell's net moment of 0.02 μB per atom doesn't count as a value, since it may depend on this one arrangement, and on how its spins were started."]}, "run_times": {"this_property": ["r²SCAN single point, 24 runs: from 4 s (4 atoms, 9×9×9 k-mesh, light settings) to 14 s (8 atoms, 432 k-points, spin-polarised, light settings) on 4 vCPUs (AMD EPYC), summing to 2.6 min.", "r²SCAN single point (64 atoms, 5×5×5 k-mesh, spin-polarised): 9.6 min on 32 vCPUs (AMD EPYC).", "r²SCAN relaxation, 7 runs (4 atoms): from 5 s (500 k-points, 6 steps) to 13 s (3,456 k-points, 4 steps) on 4 vCPUs (AMD EPYC), summing to 57 s.", "r²SCAN single point with band energies, 2 runs: 7 s (4 atoms, 686 k-points, bands at 140 k-points) and 14 s (8 atoms, 9×9×9 k-mesh, bands at 72 k-points, spin-polarised) on 4 vCPUs (AMD EPYC).", "r²SCAN single point with density of states (4 atoms, 2,916 k-points): 7 s on 4 vCPUs (AMD EPYC).", "r²SCAN+SOC single point with density of states (4 atoms, 2,916 k-points): 9 s on 16 vCPUs (AMD EPYC).", "The learned potential PET-MAD, first guess at the structure, which DFT may not use (4 atoms): 14 s on 4 vCPUs (AMD EPYC).", "The learned potential PET-OMat, relaxations of the shaken end members, with the choice of their supercell (64 atoms): 28 s on 4 vCPUs (AMD EPYC).", "icet and the learned potential PET-OMat, search for a special quasirandom structure, and its relaxation to start DFT from (64 atoms): 39 s on 4 vCPUs (AMD EPYC).", "r²SCAN relaxation (64 atoms, 60 k-points, spin-polarised, 7 steps): 2.2 h on 16 vCPUs (AMD EPYC).", "Together these used 41 vCPU-hours.", "Of these, the runs added for a random alloy's supercell (methods run: r²SCAN, a learned potential) used 41 vCPU-hours.", "A calculation may also rest on runs that weren't added for it.", "Its runs, timed or not, include those on its pure end members."]}}